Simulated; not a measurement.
{"formula": "RbTiO(AsO4)", "space_group": "Pna2_1", "property": "relaxed structure and ground state", "method": {"name": "PBE+D3", "program": "dft", "in_general": "The crystal is relaxed with density functional theory in a plane-wave PAW code, using PBE+D3, with spin. That is PBE, a GGA functional, with the D3(BJ) correction for dispersion forces. DFT starts from a learned potential's guess (PET-MAD or PET-OMat) where that lies near the starting structure, and from the starting structure too where the guess goes far. A few collinear magnetic orders are tried wherever a moment survives, and the relaxation keeps the starting symmetry unless such an order lowers it. All this is at 0 K, for perfectly ordered crystals, without zero-point energy, spin–orbit coupling or a Hubbard U."}, "values": {"volume_Å3_per_atom": 15.1, "density_g_per_cm3": 3.96, "formation_energy_eV_per_atom": -2.166, "band_gap_eV": 3.16, "least_direct_gap_eV": 3.16, "magnetic_order": "none"}, "structure": {"cell": {"a": 13.328, "b": 6.724, "c": 10.784}, "sites": [["Rb", "4a", 0.1102, 0.1928, 0], ["Rb", "4a", 0.1156, 0.7836, 0.2457], ["Ti", "4a", 0.1276, 0.5063, 0.5726], ["Ti", "4a", 0.2463, 0.7658, 0.8244], ["As", "4a", 0.0015, 0.3292, 0.3175], ["As", "4a", 0.1791, 0.0085, 0.5655], ["O", "4a", 0.0086, 0.54, 0.6819], ["O", "4a", 0.0126, 0.4952, 0.4337], ["O", "4a", 0.0995, 0.8253, 0.8409], ["O", "4a", 0.1062, 0.1853, 0.297], ["O", "4a", 0.1049, 0.2079, 0.5984], ["O", "4a", 0.1089, 0.8063, 0.5267], ["O", "4a", 0.2165, 0.5636, 0.6886], ["O", "4a", 0.2179, 0.4492, 0.4395], ["O", "4a", 0.2391, 0.5454, 0.9442], ["O", "4a", 0.2435, 0.4652, 0.189]], "relaxed_in": "PBE+D3", "starting_structure": "a measured one from the Crystallography Open Database", "before_relaxation": {"space_group": "Pna2_1", "cell": {"a": 13.26, "b": 6.677, "c": 10.766}, "sites": [["Rb", "4a", 0.1092, 0.1936, 0], ["Rb", "4a", 0.1171, 0.7824, 0.2474], ["Ti", "4a", 0.126, 0.5053, 0.5757], ["Ti", "4a", 0.2487, 0.7699, 0.8263], ["As", "4a", 0.0003, 0.3284, 0.3188], ["As", "4a", 0.1797, 0.005, 0.5642], ["O", "4a", 0.0106, 0.539, 0.686], ["O", "4a", 0.0122, 0.489, 0.4349], ["O", "4a", 0.1, 0.8235, 0.8382], ["O", "4a", 0.1052, 0.1877, 0.2965], ["O", "4a", 0.107, 0.2036, 0.5959], ["O", "4a", 0.1102, 0.8031, 0.5286], ["O", "4a", 0.2176, 0.5566, 0.6853], ["O", "4a", 0.2187, 0.4524, 0.4357], ["O", "4a", 0.2412, 0.5448, 0.9424], ["O", "4a", 0.2429, 0.459, 0.1844]]}}, "measured": ["Measured at 295 K: a = 13.260 Å, b = 6.677 Å and c = 10.766 Å (Nordborg et al., Acta Crystallographica C, 2000; COD 2010745). The relaxed volume is 1.4% larger. In the measured cell, the relaxed fractional coordinates put every atom within 0.07 Å of its measured place."], "notes_on_the_results": {"notes": ["Relaxed RbTiO(AsO₄): space group Pna2_1, 64 atoms in the primitive cell, 15.10 Å³ per atom, 3.96 g/cm³", "Neighbours: Rb1 has 9 O at 2.76 to 3.27 Å [1 more O at 3.83 Å]. Rb2 has 9 O at 2.76 to 3.38 Å [4 more O at 3.98 to 4.08 Å]. Ti1 and Ti2 have 6 O at 1.77 to 2.14 Å [TiO₆ octahedron, uneven bonds, angles 77 to 103°]. As1 and As2 have 4 O at 1.68 to 1.72 Å [AsO₄ tetrahedron, angles 104 to 114°]. O1 and O6 have 1 As at 1.70 to 1.71 Å, 1 Ti at 1.99 to 2.09 Å (As–O–Ti 129 to 130°) and 2 Rb at 2.82 to 3.10 Å. O2, O4, O9 and O10 have 1 As at 1.68 to 1.72 Å, 1 Ti at 1.97 to 2.14 Å (As–O–Ti 125 to 130°) and 2 Rb (1 at 2.76 to 2.99 and 1 at 3.12 to 3.38 Å). O3 and O5 have 1 As at 1.70 to 1.72 Å, 1 Ti at 2.00 to 2.05 Å (As–O–Ti 129 to 131°) and 1 Rb at 3.01 to 3.34 Å. O7 has 2 Ti at 1.77 and 2.04 Å (142° apart) and 2 Rb at 2.99 and 3.20 Å. O8 has 2 Ti at 1.81 and 1.91 Å (145° apart) and 2 Rb at 2.89 and 3.36 Å. The shortest Rb–As distance is 3.50 Å, Ti–Ti 3.55 Å, Rb–Ti 3.79 Å and Rb–Rb 3.82 Å.", "Formation energy: −2.166 eV per atom, from bcc Rb (space group Im-3m), ω-Ti (space group P6/mmm; PBE+D3 puts this form 15 meV per atom lower than hcp Ti), grey As (space group R-3m) and O₂ molecules.", "Magnetism: no moments survive from a start with parallel spins.", "Band gap (PBE+D3): 3.16 eV, direct, at Γ."]}, "run_times": {"this_calculation": ["The learned potential PET-MAD, first guess at the structure, which DFT may not use (64 atoms): 22 s on 4 vCPUs (AMD EPYC).", "PBE+D3 single point, 2 runs (64 atoms): 39 s (54 k-points) and 77 s (12 k-points, spin-polarised) on 16 vCPUs (Intel Xeon).", "PBE+D3 relaxation (64 atoms, 12 k-points, 8 steps): 76 s on 16 vCPUs (Intel Xeon).", "PBE+D3 single point with band energies, 2 runs (64 atoms, 12 k-points): 34 s (bands at 15 k-points) and 50 s (bands at 39 k-points) on 16 vCPUs (Intel Xeon).", "s-dftd3, D3 dispersion energies at several volumes (64 atoms): 1 s on 4 vCPUs (AMD EPYC).", "Together these used 75 vCPU-minutes."]}}